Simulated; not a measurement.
{"series": "Wet etching by HOCl, as an oxidant, with 3 further water molecules: MH₂ with two M′H₃ groups, one of which leaves", "what_changes": "the elements M and M′", "about": "These values are gathered from the members' own records, and the series may have further members that aren't given here. A pair of members is compared in the methods that have both. The methods disagree on it if two put it in opposite orders, each by more than any stated margin, and it's otherwise too close to tell if one is within that margin. Signs are counted likewise. A percentage is null where the mean size is within the margin. Agreement between methods doesn't show that they're right.", "quantities": [{"quantity": "the free-energy barrier at 25 °C, in kJ/mol, as the largest rise from the separate reactants, their complex or an intermediate", "methods_and_checks": ["Each cluster is a free molecule, whose name gives the bond that breaks after a dash, or as atoms 1 and 2 of its SMILES, and one step's rate isn't a film's etch rate. The functionals' values are def2-TZVPD single points by PySCF 2.15.1, in SMD water unless another continuum is named, on B3LYP-D4's structures, which a learned potential proposed, and with B3LYP-D4's vibrations. Any CCSD(T) is Psi4 1.11's DLPNO, with MP2's correction to the basis limit and ωB97M-V's solvation. The separate reactants are the cluster alone, and the etchant with its waters, each at 1 mol/L but for water, which is pure. Every method's barrier is along the path whose top is the lowest found by ωB97M-V, though it may start from a minimum beside that path, and every method's highest free energy is on that same path, which needn't be the lowest by the other methods. These calculations missed their check against measurements. ωB97M-V's barriers are 13 kJ/mol (17%) off on average for molecules in water, and order 49 of 53 clearly different pairs rightly, but its differences are about as far off as the measured ones are large. Against films' etch rates it's 27 kJ/mol (30%) off for Si, Ge and their compounds, and 44 (54%) too low for metals' oxides. It orders only 24 of 35 clear pairs of films rightly, and wrongly makes nitride faster than silica in dilute HF, and Ge slower than Si in H₂O₂.", "The products' complex is the lowest oxidised form that was found, which may lie further steps beyond the last saddle.", "The search sought only the transfer of the oxidant's O, and not of its Cl, which may be much faster."], "members": [{"member": "SiH₂(SiH₃)–SiH₃", "note": "Oxidation in one step.", "ωB97M-V": 113.8, "PBE0-D3(BJ)": 96.9, "r²SCAN-D4": 70.7, "LC-ωPBE-D3(BJ)": 131.5, "CCSD(T)": 118.2, "ωB97M-V in C-PCM": 124.2}, {"member": "SiH₂(GeH₃)–GeH₃", "note": "Oxidation in one step.", "ωB97M-V": 105.9, "PBE0-D3(BJ)": 89.1, "r²SCAN-D4": 68.0, "LC-ωPBE-D3(BJ)": 122.9, "ωB97M-V in C-PCM": 121.2}, {"member": "GeH₂(SiH₃)–SiH₃", "note": "Oxidation in one step.", "ωB97M-V": 103.0, "PBE0-D3(BJ)": 86.5, "r²SCAN-D4": 67.2, "LC-ωPBE-D3(BJ)": 118.5, "ωB97M-V in C-PCM": 118.7}, {"member": "GeH₂(GeH₃)–GeH₃", "note": "Oxidation in one step. Its record lists a doubt.", "ωB97M-V": 143.1, "PBE0-D3(BJ)": 117.7, "r²SCAN-D4": 87.9, "LC-ωPBE-D3(BJ)": 171.1, "ωB97M-V in C-PCM": 154.8}], "agreement": {"margin": 4.0, "all methods": {"on_each_member's_sign": {"agree": 4, "disagree": 0}, "on_each_pair's_order": {"agree": 3, "disagree": 0, "too_close_to_tell": 3}}, "PBE0-D3(BJ) against ωB97M-V": {"on_each_member's_sign": {"agree": 4, "disagree": 0}, "on_each_pair's_order": {"agree": 5, "disagree": 0, "too_close_to_tell": 1}, "mean_difference": -18.9, "mean_absolute_difference_as_percent_of_the_mean_size": 16.2, "mean_absolute_difference_in_changes_between_members_as_percent_of_their_mean_size": 20.9}, "r²SCAN-D4 against ωB97M-V": {"on_each_member's_sign": {"agree": 4, "disagree": 0}, "on_each_pair's_order": {"agree": 3, "disagree": 0, "too_close_to_tell": 3}, "mean_difference": -43.0, "mean_absolute_difference_as_percent_of_the_mean_size": 36.9, "mean_absolute_difference_in_changes_between_members_as_percent_of_their_mean_size": 49.5}, "LC-ωPBE-D3(BJ) against ωB97M-V": {"on_each_member's_sign": {"agree": 4, "disagree": 0}, "on_each_pair's_order": {"agree": 5, "disagree": 0, "too_close_to_tell": 1}, "mean_difference": 19.6, "mean_absolute_difference_as_percent_of_the_mean_size": 16.8, "mean_absolute_difference_in_changes_between_members_as_percent_of_their_mean_size": 29.8}, "ωB97M-V in C-PCM against ωB97M-V": {"on_each_member's_sign": {"agree": 4, "disagree": 0}, "on_each_pair's_order": {"agree": 4, "disagree": 0, "too_close_to_tell": 2}, "mean_difference": 13.3, "mean_absolute_difference_as_percent_of_the_mean_size": 11.4, "mean_absolute_difference_in_changes_between_members_as_percent_of_their_mean_size": 15.2}}}, {"quantity": "the path's highest free energy above the separate reactants at 25 °C, in kJ/mol", "methods_and_checks": ["Each cluster is a free molecule, whose name gives the bond that breaks after a dash, or as atoms 1 and 2 of its SMILES, and one step's rate isn't a film's etch rate. The functionals' values are def2-TZVPD single points by PySCF 2.15.1, in SMD water unless another continuum is named, on B3LYP-D4's structures, which a learned potential proposed, and with B3LYP-D4's vibrations. Any CCSD(T) is Psi4 1.11's DLPNO, with MP2's correction to the basis limit and ωB97M-V's solvation. The separate reactants are the cluster alone, and the etchant with its waters, each at 1 mol/L but for water, which is pure. Every method's barrier is along the path whose top is the lowest found by ωB97M-V, though it may start from a minimum beside that path, and every method's highest free energy is on that same path, which needn't be the lowest by the other methods. These calculations missed their check against measurements. ωB97M-V's barriers are 13 kJ/mol (17%) off on average for molecules in water, and order 49 of 53 clearly different pairs rightly, but its differences are about as far off as the measured ones are large. Against films' etch rates it's 27 kJ/mol (30%) off for Si, Ge and their compounds, and 44 (54%) too low for metals' oxides. It orders only 24 of 35 clear pairs of films rightly, and wrongly makes nitride faster than silica in dilute HF, and Ge slower than Si in H₂O₂.", "The products' complex is the lowest oxidised form that was found, which may lie further steps beyond the last saddle.", "The search sought only the transfer of the oxidant's O, and not of its Cl, which may be much faster."], "members": [{"member": "SiH₂(SiH₃)–SiH₃", "ωB97M-V": 113.8, "PBE0-D3(BJ)": 96.9, "r²SCAN-D4": 70.7, "LC-ωPBE-D3(BJ)": 131.5, "CCSD(T)": 118.2, "ωB97M-V in C-PCM": 124.2}, {"member": "SiH₂(GeH₃)–GeH₃", "ωB97M-V": 105.9, "PBE0-D3(BJ)": 89.1, "r²SCAN-D4": 68.0, "LC-ωPBE-D3(BJ)": 122.9, "ωB97M-V in C-PCM": 121.2}, {"member": "GeH₂(SiH₃)–SiH₃", "ωB97M-V": 103.0, "PBE0-D3(BJ)": 86.5, "r²SCAN-D4": 67.2, "LC-ωPBE-D3(BJ)": 118.5, "ωB97M-V in C-PCM": 118.7}, {"member": "GeH₂(GeH₃)–GeH₃", "ωB97M-V": 143.1, "PBE0-D3(BJ)": 117.7, "r²SCAN-D4": 87.9, "LC-ωPBE-D3(BJ)": 171.1, "ωB97M-V in C-PCM": 154.8}], "agreement": {"margin": 4.0, "all methods": {"on_each_member's_sign": {"agree": 4, "disagree": 0}, "on_each_pair's_order": {"agree": 3, "disagree": 0, "too_close_to_tell": 3}}, "PBE0-D3(BJ) against ωB97M-V": {"on_each_member's_sign": {"agree": 4, "disagree": 0}, "on_each_pair's_order": {"agree": 5, "disagree": 0, "too_close_to_tell": 1}, "mean_difference": -18.9, "mean_absolute_difference_as_percent_of_the_mean_size": 16.2, "mean_absolute_difference_in_changes_between_members_as_percent_of_their_mean_size": 20.9}, "r²SCAN-D4 against ωB97M-V": {"on_each_member's_sign": {"agree": 4, "disagree": 0}, "on_each_pair's_order": {"agree": 3, "disagree": 0, "too_close_to_tell": 3}, "mean_difference": -43.0, "mean_absolute_difference_as_percent_of_the_mean_size": 36.9, "mean_absolute_difference_in_changes_between_members_as_percent_of_their_mean_size": 49.5}, "LC-ωPBE-D3(BJ) against ωB97M-V": {"on_each_member's_sign": {"agree": 4, "disagree": 0}, "on_each_pair's_order": {"agree": 5, "disagree": 0, "too_close_to_tell": 1}, "mean_difference": 19.6, "mean_absolute_difference_as_percent_of_the_mean_size": 16.8, "mean_absolute_difference_in_changes_between_members_as_percent_of_their_mean_size": 29.8}, "ωB97M-V in C-PCM against ωB97M-V": {"on_each_member's_sign": {"agree": 4, "disagree": 0}, "on_each_pair's_order": {"agree": 4, "disagree": 0, "too_close_to_tell": 2}, "mean_difference": 13.3, "mean_absolute_difference_as_percent_of_the_mean_size": 11.4, "mean_absolute_difference_in_changes_between_members_as_percent_of_their_mean_size": 15.2}}}, {"quantity": "the free energy of the whole reaction with the neutral reagent, between separate molecules with no explicit water at 25 °C, in kJ/mol", "methods_and_checks": ["Each cluster is a free molecule, whose name gives the bond that breaks after a dash, or as atoms 1 and 2 of its SMILES, and one step's rate isn't a film's etch rate. The functionals' values are def2-TZVPD single points by PySCF 2.15.1, in SMD water unless another continuum is named, on B3LYP-D4's structures, which a learned potential proposed, and with B3LYP-D4's vibrations. Any CCSD(T) is Psi4 1.11's DLPNO, with MP2's correction to the basis limit and ωB97M-V's solvation. The separate reactants are the cluster alone, and the etchant with its waters, each at 1 mol/L but for water, which is pure.", "Against eight measured equilibria, ωB97M-V's net reactions are 28 kJ/mol (109%) too favourable for the four in which HF replaces a borate's OH, and 6 (47%) off on average for the rest."], "members": [{"member": "SiH₂(SiH₃)–SiH₃", "ωB97M-V": -405.2, "PBE0-D3(BJ)": -379.7, "r²SCAN-D4": -394.8, "LC-ωPBE-D3(BJ)": -398.3, "CCSD(T)": -408.0, "ωB97M-V in C-PCM": -410.0}, {"member": "SiH₂(GeH₃)–GeH₃", "ωB97M-V": -333.4, "PBE0-D3(BJ)": -313.2, "r²SCAN-D4": -325.9, "LC-ωPBE-D3(BJ)": -331.0, "CCSD(T)": -333.9, "ωB97M-V in C-PCM": -333.4}, {"member": "GeH₂(SiH₃)–SiH₃", "ωB97M-V": -333.6, "PBE0-D3(BJ)": -313.6, "r²SCAN-D4": -326.1, "LC-ωPBE-D3(BJ)": -330.9, "CCSD(T)": -333.9, "ωB97M-V in C-PCM": -334.5}, {"member": "GeH₂(GeH₃)–GeH₃", "ωB97M-V": -256.7, "PBE0-D3(BJ)": -241.7, "r²SCAN-D4": -252.8, "LC-ωPBE-D3(BJ)": -258.9, "CCSD(T)": -256.9, "ωB97M-V in C-PCM": -253.0}], "agreement": {"margin": 4.0, "all methods": {"on_each_member's_sign": {"agree": 4, "disagree": 0}, "on_each_pair's_order": {"agree": 5, "disagree": 0, "too_close_to_tell": 1}}, "PBE0-D3(BJ) against ωB97M-V": {"on_each_member's_sign": {"agree": 4, "disagree": 0}, "on_each_pair's_order": {"agree": 5, "disagree": 0, "too_close_to_tell": 1}, "mean_difference": 20.2, "mean_absolute_difference_as_percent_of_the_mean_size": 6.1, "mean_absolute_difference_in_changes_between_members_as_percent_of_their_mean_size": 7.1}, "r²SCAN-D4 against ωB97M-V": {"on_each_member's_sign": {"agree": 4, "disagree": 0}, "on_each_pair's_order": {"agree": 5, "disagree": 0, "too_close_to_tell": 1}, "mean_difference": 7.32, "mean_absolute_difference_as_percent_of_the_mean_size": 2.2, "mean_absolute_difference_in_changes_between_members_as_percent_of_their_mean_size": 4.4}, "LC-ωPBE-D3(BJ) against ωB97M-V": {"on_each_member's_sign": {"agree": 4, "disagree": 0}, "on_each_pair's_order": {"agree": 5, "disagree": 0, "too_close_to_tell": 1}, "mean_difference": 2.45, "mean_absolute_difference_as_percent_of_the_mean_size": 1.1, "mean_absolute_difference_in_changes_between_members_as_percent_of_their_mean_size": 6.2}, "CCSD(T) against ωB97M-V": {"on_each_member's_sign": {"agree": 4, "disagree": 0}, "on_each_pair's_order": {"agree": 5, "disagree": 0, "too_close_to_tell": 1}, "mean_difference": -0.95, "mean_absolute_difference_as_percent_of_the_mean_size": 0.3, "mean_absolute_difference_in_changes_between_members_as_percent_of_their_mean_size": 1.8}, "ωB97M-V in C-PCM against ωB97M-V": {"on_each_member's_sign": {"agree": 4, "disagree": 0}, "on_each_pair's_order": {"agree": 5, "disagree": 0, "too_close_to_tell": 1}, "mean_difference": -0.5, "mean_absolute_difference_as_percent_of_the_mean_size": 0.7, "mean_absolute_difference_in_changes_between_members_as_percent_of_their_mean_size": 5.9}}}]}